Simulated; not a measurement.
{"material": "amorphous HfTiO₄ on InGaAs₂", "family": "amorphous insulators on silicon, germanium and other cubic channels", "design": {"channel": "InGaAs2", "host": "Ti", "guest": "Hf", "share": 0.5, "nitrogen": 0}, "what": "one periodic stack of amorphous HfTiO₄ and InGaAs₂(001), with two interfaces", "formula": "Ga24Hf23In24Ti23As40O104", "method": "A stack is periodic, with two abrupt interfaces on InGaAs₂(001), and has no native oxide, interlayer, hydrogen or fixed charge. Both of the channel's faces end in Ga and In. The insulator has just enough extra anions to take the electrons of the faces' cut bonds. The channel is an unstrained, ordered cell of eight atoms, and not a random alloy. The insulator was melted and quenched between the faces by the learned potential PET-MAD, with every mass set to 25 u, under restraints that keep the channel whole, its back bonds free of anions, the anions apart and the film unpolarised. Then r²SCAN relaxed it for up to about eight steps at one k-point, with the channel's inner planes held, and lined up the two sides by the potentials at their atoms. The insulator's edges are medians over 6 cells of the glass alone, which PET-MAD quenched and r²SCAN relaxed. They are from PBE0 with 1/ε∞ of exact exchange, in one snapshot of PET-MAD's zero-point and 300 K vibrations. The channel's edges are HSE06's at r²SCAN's lattice, with the valence edge raised as spin–orbit coupling raises r²SCAN's. The code is our DFT code, but for the channel's lattice and spin–orbit shift and the glass's ε∞, which are VASP's.", "check_against_measurements": {"summary": "This method failed its check, against internal photoemission from one group on 12 channels and photoemission from seven groups on silicon. Between channels, a change in the insulator's conduction edge over the channel's valence edge was 0.68 eV off (root mean square), where 0.5 was allowed and predicting no change gives 0.70. A change of insulator was 0.69 eV off for electrons, against 0.64, and 0.87 for holes, against 0.92. Without silica, both were about twice as far off as predicting no change. Against internal photoemission, the conduction edges of insulators other than silica lay 0.5 eV too low on silicon, on average, and 0.5 eV too high on germanium. Barriers for holes were 0.7 eV too high on average, and Al₂O₃'s and HfO₂'s on silicon 0.9 to 2.3 eV too high. Nine of the alloy channels weren't compared, SiGe among them. The channel's gap, which the barrier for electrons subtracts, is unchecked, as are the density, the permittivity and the bonds.", "properties": {}}, "caveats": ["The potential feels no long-range field, and it sets where the ions near the interface end up, and so the interface's dipole. Melting eight pairs again in r²SCAN moved their mean barriers by up to 0.7 eV, and the standard errors leave that out.", "A stack has a gap if r²SCAN gives it over 0.3 eV at its one k-point. The others are averaged in, and the mean is unsound if they are the majority.", "By our own rule, a cell is partly crystallised if its cations' strongest Bragg peak is over half a perfect crystal's. Glassy ones have 0.15 to 0.4 of it, and some lie between.", "The hybrid's gaps of these glasses can miss those of real films by about 2 eV either way. Silica's is 9.9 eV against a measured 8.9 (Afanas'ev and Stesmans, 2000)."], "against_photoemission": "This very pair wasn't compared. In the check's HfO₂ on InGaAs₂, the insulator's conduction edge over the channel's valence edge is within 0.1 eV of one group's measured value, and the barrier for holes is 0.55 eV above what follows from that group's gap of the insulator. This design may miss by another amount.", "this_stack": {"electron_barrier_ev": 1.602, "hole_barrier_ev": 3.004, "r2scan_gap_at_one_k_point_ev": 1.235}, "mean_of_all_stacks": {"electron_barrier_ev": 1.813, "hole_barrier_ev": 2.796, "percent_with_a_gap": 100.0}, "partly_crystallised": false, "strongest_bragg_peak_of_the_cations": 0.227, "mean_atom_of_the_channel_faces": {"bonds_to_insulator_anions": 2.312, "bonds_to_insulator_cations": 0.125, "bonds_along_the_face": 0.0, "share_with_under_four_bonds": 0.0}, "largest_force_left_ev_angstrom": 0.217, "quench_ps": 14.1, "structure_from_learned_potential": {"lattice_angstrom": [[11.782, 0.0, 0.0], [0.0, 11.782, 0.0], [0.0, 0.0, 30.814]], "sites_fractional": [["Ga", 0.0424, 0.0676, 0.4807], ["In", 0.2738, 0.2955, 0.4804], ["Ga", 0.0259, 0.5504, 0.4628], ["In", 0.2541, 0.7361, 0.4787], ["Ga", 0.4556, 0.9743, 0.4788], ["In", 0.7644, 0.2395, 0.4847], ["Ga", 0.5214, 0.5108, 0.4706], ["In", 0.72, 0.7322, 0.4904], ["As", 0.1248, 0.3916, 0.4264], ["As", 0.3789, 0.1354, 0.4342], ["As", 0.1225, 0.8891, 0.4373], ["As", 0.3926, 0.631, 0.4261], ["As", 0.6312, 0.3663, 0.4325], ["As", 0.8952, 0.1326, 0.4289], ["As", 0.608, 0.8734, 0.4348], ["As", 0.8741, 0.6545, 0.4295], ["Ga", 0.0051, 0.259, 0.3813], ["In", 0.2508, 0.0034, 0.3839], ["Ga", 0.0049, 0.7675, 0.3845], ["In", 0.2592, 0.5097, 0.3789], ["Ga", 0.5046, 0.2476, 0.3845], ["In", 0.7484, 0.9985, 0.3853], ["Ga", 0.5054, 0.7576, 0.3814], ["In", 0.7578, 0.505, 0.3838], ["As", 0.1151, 0.125, 0.3345], ["As", 0.385, 0.375, 0.3345], ["As", 0.1151, 0.625, 0.3345], ["As", 0.385, 0.875, 0.3345], ["As", 0.6151, 0.125, 0.3345], ["As", 0.885, 0.375, 0.3345], ["As", 0.6151, 0.625, 0.3345], ["As", 0.885, 0.875, 0.3345], ["Ga", 0.0, 0.0, 0.2868], ["In", 0.25, 0.25, 0.2868], ["Ga", 0.0, 0.5, 0.2868], ["In", 0.25, 0.75, 0.2868], ["Ga", 0.5, 0.0, 0.2868], ["In", 0.75, 0.25, 0.2868], ["Ga", 0.5, 0.5, 0.2868], ["In", 0.75, 0.75, 0.2868], ["As", 0.1151, 0.375, 0.239], ["As", 0.385, 0.125, 0.239], ["As", 0.1151, 0.875, 0.239], ["As", 0.385, 0.625, 0.239], ["As", 0.6151, 0.375, 0.239], ["As", 0.885, 0.125, 0.239], ["As", 0.6151, 0.875, 0.239], ["As", 0.885, 0.625, 0.239], ["Ga", 0.0, 0.25, 0.1912], ["In", 0.25, 0.0, 0.1912], ["Ga", 0.0, 0.75, 0.1912], ["In", 0.25, 0.5, 0.1912], ["Ga", 0.5, 0.25, 0.1912], ["In", 0.75, 0.0, 0.1912], ["Ga", 0.5, 0.75, 0.1912], ["In", 0.75, 0.5, 0.1912], ["As", 0.1151, 0.125, 0.1434], ["As", 0.385, 0.375, 0.1434], ["As", 0.1151, 0.625, 0.1434], ["As", 0.385, 0.875, 0.1434], ["As", 0.6151, 0.125, 0.1434], ["As", 0.885, 0.375, 0.1434], ["As", 0.6151, 0.625, 0.1434], ["As", 0.885, 0.875, 0.1434], ["Ga", 0.0006, 0.9962, 0.0951], ["In", 0.2511, 0.2516, 0.0948], ["Ga", 0.9941, 0.4977, 0.0933], ["In", 0.252, 0.7464, 0.0951], ["Ga", 0.505, 0.9919, 0.0977], ["In", 0.7587, 0.247, 0.0923], ["Ga", 0.5033, 0.4921, 0.0966], ["In", 0.7598, 0.7394, 0.0945], ["As", 0.1103, 0.3621, 0.0439], ["As", 0.3853, 0.1107, 0.0511], ["As", 0.1025, 0.8598, 0.0475], ["As", 0.3777, 0.603, 0.0521], ["As", 0.6143, 0.3685, 0.0441], ["As", 0.8903, 0.1139, 0.0423], ["As", 0.6127, 0.8624, 0.0499], ["As", 0.8644, 0.5964, 0.0431], ["Ga", 0.0277, 0.2145, 0.9931], ["In", 0.2293, 0.0025, 0.0079], ["Ga", 0.002, 0.7053, 0.0026], ["In", 0.2303, 0.5025, 0.9983], ["Ga", 0.5257, 0.2028, 0.0056], ["In", 0.7485, 0.9784, 0.0008], ["Ga", 0.496, 0.7241, 0.0085], ["In", 0.6812, 0.4926, 0.9775], ["O", 0.5084, 0.4663, 0.5839], ["O", 0.7262, 0.1969, 0.7209], ["O", 0.3581, 0.4518, 0.9573], ["O", 0.928, 0.1399, 0.6137], ["Hf", 0.3566, 0.4936, 0.5573], ["Hf", 0.9293, 0.0565, 0.8692], ["Hf", 0.3526, 0.8206, 0.5719], ["O", 0.6223, 0.9656, 0.7245], ["O", 0.496, 0.8132, 0.678], ["O", 0.7559, 0.3807, 0.858], ["O", 0.5913, 0.6529, 0.9686], ["Ti", 0.0965, 0.3344, 0.899], ["O", 0.9127, 0.6373, 0.6183], ["Hf", 0.5803, 0.6561, 0.9006], ["O", 0.1356, 0.3733, 0.667], ["O", 0.9755, 0.4761, 0.5128], ["O", 0.8519, 0.9834, 0.6898], ["O", 0.4342, 0.2366, 0.7901], ["O", 0.7049, 0.8524, 0.5423], ["O", 0.3018, 0.9803, 0.9467], ["O", 0.4241, 0.9884, 0.783], ["O", 0.3148, 0.4197, 0.7906], ["Ti", 0.4534, 0.4069, 0.7667], ["O", 0.5576, 0.778, 0.8134], ["O", 0.7906, 0.437, 0.6039], ["O", 0.3766, 0.7684, 0.7401], ["O", 0.1299, 0.113, 0.9687], ["Ti", 0.4695, 0.6554, 0.7092], ["O", 0.7965, 0.4025, 0.7565], ["O", 0.3749, 0.2843, 0.6348], ["O", 0.0289, 0.4469, 0.5899], ["O", 0.7061, 0.8184, 0.6479], ["O", 0.1881, 0.72, 0.6891], ["O", 0.9553, 0.717, 0.9448], ["O", 0.0702, 0.9681, 0.895], ["Hf", 0.0225, 0.7245, 0.6632], ["O", 0.4069, 0.4293, 0.4993], ["O", 0.9693, 0.0192, 0.53], ["O", 0.1913, 0.59, 0.7632], ["Ti", 0.2629, 0.6284, 0.6452], ["O", 0.0989, 0.0915, 0.6548], ["Ti", 0.5104, 0.1192, 0.8365], ["Ti", 0.8542, 0.8036, 0.9059], ["Ti", 0.3494, 0.1776, 0.7414], ["O", 0.2419, 0.1622, 0.7878], ["O", 0.4191, 0.3738, 0.8671], ["Hf", 0.4456, 0.9322, 0.7216], ["O", 0.7702, 0.6333, 0.7859], ["Ti", 0.9304, 0.9972, 0.6407], ["Hf", 0.9238, 0.4685, 0.6415], ["O", 0.2791, 0.4847, 0.6185], ["Ti", 0.2194, 0.733, 0.7554], ["O", 0.9798, 0.2871, 0.9413], ["O", 0.9554, 0.8462, 0.6193], ["O", 0.2188, 0.3845, 0.5383], ["Ti", 0.8504, 0.3704, 0.9146], ["Hf", 0.4179, 0.8675, 0.8303], ["Hf", 0.0483, 0.3396, 0.538], ["O", 0.0041, 0.7452, 0.8671], ["Ti", 0.5661, 0.75, 0.6293], ["Ti", 0.1865, 0.9672, 0.6612], ["O", 0.2371, 0.2634, 0.9181], ["O", 0.5109, 0.8602, 0.589], ["O", 0.6716, 0.6619, 0.5959], ["O", 0.3787, 0.7807, 0.9749], ["O", 0.3498, 0.8754, 0.5089], ["Ti", 0.6189, 0.6521, 0.7907], ["O", 0.5562, 0.6078, 0.662], ["O", 0.9642, 0.387, 0.8684], ["Ti", 0.5936, 0.4059, 0.8582], ["Hf", 0.0859, 0.6375, 0.9112], ["O", 0.3456, 0.5493, 0.6915], ["O", 0.6336, 0.1037, 0.9766], ["O", 0.249, 0.9094, 0.6109], ["O", 0.5802, 0.3841, 0.8], ["O", 0.0582, 0.8947, 0.6863], ["Ti", 0.139, 0.4887, 0.8047], ["O", 0.7297, 0.7169, 0.8936], ["O", 0.6304, 0.3492, 0.6638], ["O", 0.7253, 0.3085, 0.946], ["O", 0.9779, 0.4977, 0.7888], ["O", 0.3271, 0.6603, 0.542], ["O", 0.143, 0.5705, 0.8499], ["O", 0.804, 0.9776, 0.597], ["O", 0.8835, 0.7034, 0.539], ["Ti", 0.8736, 0.1054, 0.56], ["Ti", 0.2927, 0.3798, 0.669], ["O", 0.8114, 0.8908, 0.9501], ["Ti", 0.6684, 0.18, 0.924], ["O", 0.6149, 0.5991, 0.5016], ["O", 0.1315, 0.6372, 0.9787], ["Hf", 0.8744, 0.5681, 0.7405], ["O", 0.2759, 0.9398, 0.867], ["O", 0.0361, 0.0903, 0.7381], ["O", 0.9072, 0.3157, 0.6786], ["Ti", 0.3291, 0.8324, 0.925], ["O", 0.2039, 0.7564, 0.9051], ["O", 0.8517, 0.9142, 0.8639], ["O", 0.0362, 0.2983, 0.7585], ["O", 0.5884, 0.2222, 0.8727], ["O", 0.3807, 0.7024, 0.6217], ["Hf", 0.8795, 0.3559, 0.8112], ["O", 0.447, 0.7713, 0.8905], ["O", 0.9008, 0.1863, 0.8182], ["O", 0.3526, 0.1548, 0.863], ["O", 0.4848, 0.2439, 0.9502], ["O", 0.0813, 0.1656, 0.8685], ["Ti", 0.7626, 0.3391, 0.7019], ["O", 0.5797, 0.5671, 0.8427], ["Hf", 0.626, 0.0049, 0.5682], ["O", 0.8996, 0.2526, 0.5338], ["O", 0.5043, 0.5601, 0.7565], ["O", 0.118, 0.1972, 0.503], ["Hf", 0.5169, 0.2191, 0.6582], ["O", 0.89, 0.7499, 0.7153], ["Ti", 0.7153, 0.0651, 0.7539], ["O", 0.0851, 0.8103, 0.7724], ["O", 0.268, 0.7825, 0.8127], ["O", 0.8383, 0.4981, 0.9404], ["Hf", 0.1218, 0.8522, 0.8448], ["O", 0.1101, 0.6433, 0.5036], ["O", 0.8026, 0.1288, 0.9046], ["Hf", 0.9795, 0.9312, 0.7473], ["O", 0.1291, 0.6656, 0.6101], ["O", 0.2865, 0.9838, 0.7048], ["Hf", 0.0144, 0.6091, 0.5591], ["O", 0.1257, 0.4662, 0.9239], ["O", 0.7257, 0.1178, 0.5343], ["Hf", 0.2093, 0.0782, 0.9037], ["O", 0.5772, 0.1087, 0.6177], ["O", 0.8139, 0.9388, 0.7661], ["O", 0.4245, 0.3294, 0.7149], ["Hf", 0.0636, 0.2368, 0.6966], ["O", 0.0322, 0.9925, 0.812], ["O", 0.2397, 0.233, 0.7068], ["O", 0.4612, 0.1098, 0.7051], ["Ti", 0.3812, 0.3347, 0.9244], ["Hf", 0.7373, 0.8353, 0.7118], ["O", 0.7839, 0.5066, 0.6866], ["O", 0.6375, 0.1028, 0.7991], ["Hf", 0.0751, 0.1673, 0.7976], ["O", 0.1607, 0.3391, 0.8358], ["O", 0.5086, 0.0379, 0.5275], ["O", 0.5116, 0.99, 0.8635], ["O", 0.5916, 0.4827, 0.9149], ["Ti", 0.3125, 0.2815, 0.8307], ["Hf", 0.8079, 0.7867, 0.589], ["O", 0.6242, 0.7215, 0.7327], ["O", 0.9979, 0.567, 0.692], ["Hf", 0.6421, 0.4985, 0.6197]]}, "structure_after_r2scan": {"lattice_angstrom": [[11.782, 0.0, 0.0], [0.0, 11.782, 0.0], [0.0, 0.0, 30.814]], "sites_fractional": [["Ga", 0.036, 0.0576, 0.4779], ["In", 0.2717, 0.2854, 0.4799], ["Ga", 0.025, 0.5427, 0.4612], ["In", 0.2518, 0.7278, 0.4792], ["Ga", 0.4513, 0.9683, 0.4781], ["In", 0.7591, 0.233, 0.4869], ["Ga", 0.5176, 0.5064, 0.4696], ["In", 0.713, 0.7274, 0.4869], ["As", 0.1254, 0.3856, 0.4257], ["As", 0.379, 0.1309, 0.4335], ["As", 0.1196, 0.8826, 0.4373], ["As", 0.3913, 0.6294, 0.4259], ["As", 0.6298, 0.3612, 0.4329], ["As", 0.8906, 0.1349, 0.4285], ["As", 0.6048, 0.8724, 0.4339], ["As", 0.8742, 0.651, 0.4289], ["Ga", 0.0037, 0.2575, 0.3809], ["In", 0.2482, 0.0004, 0.3841], ["Ga", 0.0038, 0.7637, 0.3836], ["In", 0.2581, 0.5077, 0.3789], ["Ga", 0.5031, 0.2466, 0.384], ["In", 0.748, 0.9983, 0.3854], ["Ga", 0.5034, 0.7558, 0.3809], ["In", 0.7555, 0.5017, 0.3841], ["As", 0.1151, 0.125, 0.3345], ["As", 0.385, 0.375, 0.3345], ["As", 0.1151, 0.625, 0.3345], ["As", 0.385, 0.875, 0.3345], ["As", 0.6151, 0.125, 0.3345], ["As", 0.885, 0.375, 0.3345], ["As", 0.6151, 0.625, 0.3345], ["As", 0.885, 0.875, 0.3345], ["Ga", 0.0, 0.0, 0.2868], ["In", 0.25, 0.25, 0.2868], ["Ga", 0.0, 0.5, 0.2868], ["In", 0.25, 0.75, 0.2868], ["Ga", 0.5, 0.0, 0.2868], ["In", 0.75, 0.25, 0.2868], ["Ga", 0.5, 0.5, 0.2868], ["In", 0.75, 0.75, 0.2868], ["As", 0.1151, 0.375, 0.239], ["As", 0.385, 0.125, 0.239], ["As", 0.1151, 0.875, 0.239], ["As", 0.385, 0.625, 0.239], ["As", 0.6151, 0.375, 0.239], ["As", 0.885, 0.125, 0.239], ["As", 0.6151, 0.875, 0.239], ["As", 0.885, 0.625, 0.239], ["Ga", 0.0, 0.25, 0.1912], ["In", 0.25, 0.0, 0.1912], ["Ga", 0.0, 0.75, 0.1912], ["In", 0.25, 0.5, 0.1912], ["Ga", 0.5, 0.25, 0.1912], ["In", 0.75, 0.0, 0.1912], ["Ga", 0.5, 0.75, 0.1912], ["In", 0.75, 0.5, 0.1912], ["As", 0.1151, 0.125, 0.1434], ["As", 0.385, 0.375, 0.1434], ["As", 0.1151, 0.625, 0.1434], ["As", 0.385, 0.875, 0.1434], ["As", 0.6151, 0.125, 0.1434], ["As", 0.885, 0.375, 0.1434], ["As", 0.6151, 0.625, 0.1434], ["As", 0.885, 0.875, 0.1434], ["Ga", 0.9985, 0.0008, 0.0957], ["In", 0.2478, 0.255, 0.0952], ["Ga", 0.9934, 0.4974, 0.0931], ["In", 0.2494, 0.7502, 0.0959], ["Ga", 0.5026, 0.9949, 0.0982], ["In", 0.7569, 0.2501, 0.0928], ["Ga", 0.5036, 0.4933, 0.0974], ["In", 0.7538, 0.7439, 0.095], ["As", 0.1116, 0.3696, 0.0429], ["As", 0.385, 0.1169, 0.0524], ["As", 0.103, 0.8682, 0.0485], ["As", 0.3776, 0.6078, 0.0537], ["As", 0.6198, 0.3801, 0.0455], ["As", 0.8931, 0.1225, 0.0427], ["As", 0.6087, 0.8678, 0.0498], ["As", 0.8603, 0.601, 0.0439], ["Ga", 0.0304, 0.224, 0.9919], ["In", 0.2308, 0.0108, 0.0083], ["Ga", 0.9944, 0.7211, 0.0065], ["In", 0.2296, 0.5186, 0.9991], ["Ga", 0.5244, 0.2196, 0.0101], ["In", 0.7461, 0.9901, 0.0041], ["Ga", 0.4923, 0.7286, 0.009], ["In", 0.6985, 0.5073, 0.9784], ["O", 0.5017, 0.4548, 0.5863], ["O", 0.7234, 0.1909, 0.7277], ["O", 0.3506, 0.4827, 0.9525], ["O", 0.9594, 0.0978, 0.612], ["Hf", 0.3548, 0.485, 0.5565], ["Hf", 0.9255, 0.0647, 0.8725], ["Hf", 0.3462, 0.8172, 0.5714], ["O", 0.6075, 0.9723, 0.7264], ["O", 0.5137, 0.8132, 0.6813], ["O", 0.7624, 0.377, 0.8598], ["O", 0.5876, 0.6588, 0.9692], ["Ti", 0.1042, 0.3486, 0.8983], ["O", 0.9056, 0.6193, 0.6172], ["Hf", 0.5715, 0.6588, 0.9022], ["O", 0.1028, 0.3727, 0.6607], ["O", 0.975, 0.4617, 0.5094], ["O", 0.8324, 0.9745, 0.6906], ["O", 0.4409, 0.2222, 0.796], ["O", 0.701, 0.8422, 0.5423], ["O", 0.3006, 0.9839, 0.9473], ["O", 0.4115, 0.9679, 0.7815], ["O", 0.3324, 0.3938, 0.7855], ["Ti", 0.4774, 0.3971, 0.7693], ["O", 0.5458, 0.7706, 0.8172], ["O", 0.7848, 0.4221, 0.6046], ["O", 0.3699, 0.7545, 0.7368], ["O", 0.1342, 0.1226, 0.9685], ["Ti", 0.4845, 0.6601, 0.7144], ["O", 0.7911, 0.4, 0.756], ["O", 0.3658, 0.2907, 0.6376], ["O", 0.0198, 0.4363, 0.5869], ["O", 0.6996, 0.8086, 0.6434], ["O", 0.1712, 0.7098, 0.6877], ["O", 0.9398, 0.7381, 0.9502], ["O", 0.067, 0.979, 0.8965], ["Hf", 0.0072, 0.7171, 0.6616], ["O", 0.4016, 0.4253, 0.4977], ["O", 0.9504, 0.007, 0.5246], ["O", 0.1915, 0.5863, 0.7682], ["Ti", 0.2516, 0.6276, 0.6445], ["O", 0.1437, 0.1184, 0.6612], ["Ti", 0.509, 0.1232, 0.8434], ["Ti", 0.8399, 0.8179, 0.9072], ["Ti", 0.3477, 0.2075, 0.7448], ["O", 0.235, 0.1783, 0.7881], ["O", 0.4252, 0.3744, 0.8684], ["Hf", 0.4282, 0.9306, 0.7209], ["O", 0.7668, 0.6305, 0.7889], ["Ti", 0.9008, 0.9732, 0.6377], ["Hf", 0.9231, 0.4525, 0.6414], ["O", 0.2566, 0.4877, 0.6122], ["Ti", 0.208, 0.7307, 0.7534], ["O", 0.9858, 0.2943, 0.9393], ["O", 0.9305, 0.828, 0.6148], ["O", 0.2192, 0.3685, 0.5386], ["Ti", 0.8595, 0.3797, 0.9127], ["Hf", 0.4066, 0.8651, 0.8324], ["Hf", 0.0479, 0.3278, 0.5358], ["O", 0.9818, 0.7628, 0.8725], ["Ti", 0.5527, 0.7385, 0.629], ["Ti", 0.1766, 0.9716, 0.6566], ["O", 0.2405, 0.2763, 0.9185], ["O", 0.505, 0.8528, 0.5891], ["O", 0.6563, 0.6446, 0.5972], ["O", 0.369, 0.7845, 0.978], ["O", 0.3478, 0.8682, 0.5081], ["Ti", 0.6175, 0.6482, 0.7959], ["O", 0.5412, 0.5972, 0.6641], ["O", 0.9715, 0.3865, 0.8639], ["Ti", 0.6016, 0.4041, 0.863], ["Hf", 0.0607, 0.6479, 0.916], ["O", 0.3133, 0.5271, 0.6874], ["O", 0.6337, 0.1222, 0.9811], ["O", 0.2397, 0.9124, 0.6058], ["O", 0.5961, 0.3727, 0.8051], ["O", 0.0383, 0.9018, 0.677], ["Ti", 0.1144, 0.5073, 0.8097], ["O", 0.7174, 0.7267, 0.8945], ["O", 0.628, 0.3286, 0.6626], ["O", 0.7382, 0.326, 0.9494], ["O", 0.9654, 0.5016, 0.7866], ["O", 0.3261, 0.6542, 0.5435], ["O", 0.1115, 0.6023, 0.8513], ["O", 0.7834, 0.9873, 0.5982], ["O", 0.8736, 0.679, 0.5364], ["Ti", 0.8727, 0.094, 0.5598], ["Ti", 0.2642, 0.3898, 0.6632], ["O", 0.7951, 0.9096, 0.9498], ["Ti", 0.68, 0.194, 0.9303], ["O", 0.6098, 0.5948, 0.5012], ["O", 0.1165, 0.6441, 0.9812], ["Hf", 0.8572, 0.5674, 0.7385], ["O", 0.2691, 0.9381, 0.8692], ["O", 0.0265, 0.0835, 0.7358], ["O", 0.8989, 0.3002, 0.6797], ["Ti", 0.3178, 0.8326, 0.9275], ["O", 0.1855, 0.763, 0.9089], ["O", 0.8387, 0.9312, 0.8653], ["O", 0.0219, 0.2909, 0.7643], ["O", 0.591, 0.2221, 0.8808], ["O", 0.3745, 0.7066, 0.6251], ["Hf", 0.8827, 0.3481, 0.8082], ["O", 0.432, 0.7666, 0.893], ["O", 0.8983, 0.1768, 0.8204], ["O", 0.3481, 0.1545, 0.8647], ["O", 0.4744, 0.2678, 0.9571], ["O", 0.0932, 0.1728, 0.864], ["Ti", 0.7563, 0.3264, 0.7029], ["O", 0.5761, 0.561, 0.8457], ["Hf", 0.6159, 0.0002, 0.5696], ["O", 0.8984, 0.2417, 0.5373], ["O", 0.5082, 0.5539, 0.7592], ["O", 0.1124, 0.185, 0.501], ["Hf", 0.499, 0.2123, 0.6598], ["O", 0.8673, 0.7467, 0.7112], ["Ti", 0.7062, 0.0579, 0.7596], ["O", 0.068, 0.797, 0.76], ["O", 0.2496, 0.7922, 0.8098], ["O", 0.8555, 0.5131, 0.9353], ["Hf", 0.1141, 0.8536, 0.8502], ["O", 0.1083, 0.6331, 0.5032], ["O", 0.8128, 0.1405, 0.9117], ["Hf", 0.9646, 0.9246, 0.7428], ["O", 0.117, 0.6651, 0.6089], ["O", 0.2685, 0.9385, 0.7003], ["Hf", 0.0094, 0.5952, 0.5577], ["O", 0.1192, 0.4803, 0.9237], ["O", 0.72, 0.1133, 0.5358], ["Hf", 0.2107, 0.0859, 0.9042], ["O", 0.5555, 0.0971, 0.6193], ["O", 0.8037, 0.9322, 0.7668], ["O", 0.4593, 0.3142, 0.7196], ["Hf", 0.066, 0.2379, 0.6988], ["O", 0.0322, 0.9781, 0.8107], ["O", 0.2341, 0.2801, 0.7127], ["O", 0.4184, 0.1065, 0.7051], ["Ti", 0.3803, 0.3548, 0.9267], ["Hf", 0.7149, 0.8413, 0.7067], ["O", 0.7704, 0.4955, 0.6849], ["O", 0.635, 0.0955, 0.8066], ["Hf", 0.0692, 0.1483, 0.7966], ["O", 0.1812, 0.3788, 0.8416], ["O", 0.5032, 0.0321, 0.5269], ["O", 0.4986, 0.9867, 0.8646], ["O", 0.599, 0.4863, 0.9178], ["Ti", 0.3133, 0.2889, 0.8336], ["Hf", 0.7917, 0.7549, 0.5856], ["O", 0.6231, 0.7156, 0.7368], ["O", 0.9839, 0.5617, 0.6921], ["Hf", 0.638, 0.4806, 0.6232]]}, "definitions": "The barrier for holes is the channel's valence edge less the insulator's, and that for electrons is the insulator's conduction edge less the channel's. By our own rule, the glass's valence edge passes over one filled level for every 20 anions, which in oxides usually puts it 0.2 to 0.7 eV under the highest, and with nitrogen can put it further. Its conduction edge passes over up to as many empty levels that are spread over fewer than ten atoms.", "run_times": ["r²SCAN and HSE06 on the channel's crystal in our DFT code (8 atoms): 279 s on 16 vCPUs (AMD EPYC).", "melt, quench and vibrations of the glass with PET-MAD, 6 runs (102 atoms): 2,140 to 2,190 s each on 4 vCPUs (AMD EPYC).", "r²SCAN relaxation of the glass in our DFT code, 6 runs (102 atoms): 198 to 529 s each on 16 vCPUs (AMD EPYC, Intel Xeon).", "levels of the glass in our DFT code, once with HSE06 and twice with dielectric-dependent PBE0, 6 runs (102 atoms): 435 to 1,007 s each on 16 vCPUs (AMD EPYC, Intel Xeon).", "melt and quench of the insulator on the channel with PET-MAD, 10 runs (238 atoms): 648 to 1,437 s each on 16 vCPUs (AMD EPYC, Intel Xeon).", "r²SCAN relaxation of the stack in our DFT code, 10 runs (238 atoms): 270 to 818 s each on 16 vCPUs (AMD EPYC, Intel Xeon)."]}